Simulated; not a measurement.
{"formula": "PdAu2Sn4", "space_group": "C2/m", "property": "orbital make-up of the electronic states", "method": {"name": "r²SCAN, with Löwdin's projections of the states", "program": "our DFT code", "known_error": "In our tests on 61 crystals, our DFT code and VASP agreed within 0.05 eV on a centre and 1 point on a share nine times in ten, but another choice of orbitals often changes a share by 10 to 60% of itself, and typically moves a centre by 0.1 eV, or by 0.3 for an early metal's d and 0.7 for a metal's p."}, "notes": ["Our DFT code projects the states on free atoms' orbitals, made orthogonal by Löwdin's method, and our own script averages over energy, so counts and shares are approximate.", "A shell's centre is the mean energy of the middle 80% of its filled states, over all its element's atoms, and its marks are the means around their 10% and 90% points. Its count includes its share of the bonds, so a formally empty shell has one too.", "Energies are from the Fermi level, and states are counted down to −12 eV, or −17 for Sn 5s and Sn 5p. A shell may have gaps between its marks, so its centre is a mean and needn't be a level. Weight in a distant band can pull a mark far out, and the centre too.", "Densities of states are of both spins, and are converged to about 5%, except beside narrow peaks and in dips. Those at the Fermi level are averaged over about 0.1 eV, so beside a steep edge they take in its tail.", "The rest of the states lies in shells that aren't named, such as most elements' outer s, or in no orbital, as between the atoms. Most metals' empty p shells aren't projected on, so their neighbours' counts and shares take in part of that weight.", "These states are calculated without spin–orbit coupling, which would split Au 5d and Sn 5p."], "values": {"filled_shells": {"Pd 4d": {"electrons_per_atom": 9.3, "centre_eV": -3.67, "lower_mark_eV": -5.5, "upper_mark_eV": -2.2}, "Au 5d": {"electrons_per_atom": 9.6, "centre_eV": -5.18, "lower_mark_eV": -6.4, "upper_mark_eV": -3.8}, "Sn 5s": {"electrons_per_atom": 1.6, "centre_eV": -7.12, "lower_mark_eV": -9.6, "upper_mark_eV": -2.0}, "Sn 5p": {"electrons_per_atom": 2.5, "centre_eV": -3.17, "lower_mark_eV": -7.1, "upper_mark_eV": -0.6}}, "states_at_the_fermi_level_per_eV_per_atom": 0.33, "mean_states_per_eV_per_atom_in_ranges_from_the_fermi_level": {"−1.5 to 0 eV": 0.44, "−0.3 to 0 eV": 0.33, "0 to 0.3 eV": 0.33, "0 to 1.5 eV": 0.37}, "shares_at_the_fermi_level_percent": {"Sn 5p": 67, "Sn 5s": 12, "Au 5d": 7, "Pd 4d": 6, "the rest": 8}, "states_at_the_fermi_level_per_eV_per_atom_of_its_element": {"Pd 4d": 0.14, "Au 5d": 0.078, "Sn 5s": 0.068, "Sn 5p": 0.39}}, "structure": {"cell": {"a": 12.945, "b": 4.21, "c": 6.879, "beta": 120.64}, "sites": [["Pd", "2a", 0, 0, 0], ["Au", "4i", 0.259, 0, 0.2744], ["Sn", "4i", 0.1046, 0, 0.4587], ["Sn", "4i", 0.3765, 0, 0.0349]], "relaxed_in": "r²SCAN", "starting_structure": "a calculated one from the Alexandria database"}, "ground_state": {"method": "r²SCAN", "program": "our DFT code", "energy_above_hull_meV_per_atom": 0, "magnetic_order": "none"}, "notes_on_the_results": {"notes": ["Within 1.5 eV of the Fermi level the density of states, per eV and atom and averaged over about 0.1 eV, is highest (0.52) at −1.25 eV. Within 1.5 eV of the Fermi level it is lowest (0.29) at +0.30 eV."]}, "run_times": {"this_property": ["Our DFT code, r²SCAN single point with density of states (7 atoms, 486 k-points, 3,179-point k-mesh for the density of states): 38 s on 16 vCPUs (AMD EPYC)."]}}